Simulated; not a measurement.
{"formula": "Sr2Ag4In3Sn", "space_group": "P-4m2", "property": "relaxed structure and formation energy", "method": {"name": "r²SCAN", "program": "dft", "known_error": "On alloys and other crystals with few anions or none in our tests, it missed measured formation enthalpies by 0.05 eV per atom and volumes by 1.5% on average. Its competing phases and elements may have used any of our builds. Put on one zero, their energies agreed within 0.13 meV per atom in nine of ten, but about one magnetic run in fifty ended in another state."}, "notes": ["A learned potential took the relaxation's first steps, and DFT finished it. No distortion of lower symmetry was looked for, except any that an order of spins or orbitals brings, so the crystal may be unstable against one.", "The values with spin–orbit coupling rest on a further run, with no atom moved. All the others leave it out.", "The hull is built from a list of measured and predicted phases of these elements, in the same method. Most of those were relaxed by a learned potential and then loosely by DFT, which in a few left the potential's cell as it was.", "In our tests the cohesive energies of 22 transition metals missed by 0.4 eV per atom on average, and a compound carries its elements' errors in proportion.", "The states at the Fermi level are averaged over about 0.1 eV.", "A label such as Ag1 counts that element's sites, in the structure's order.", "The formation energy is relative to fcc Sr (ferromagnetic in r²SCAN, unlike the real metal; the moments lower that metal by about 8 meV per Sr atom), fcc Ag, tetragonal In and grey Sn.", "Our list of phases has no other structure of this formula, so none was compared.", "r²SCAN puts grey tin, the reference for Sn, about 0.1 eV per atom too far below white tin, the metal (against the real difference in Mehl et al., arXiv:2010.07168). So a metal's formation energy can be about 0.1 eV too high for each Sn atom, as our fit to measured intermetallics also finds, with a wide scatter. That changes its energy above the hull only where elemental Sn is a competing phase."], "values": {"formation_energy_eV_per_atom": -0.331, "energy_above_hull_meV_per_atom": 53, "cohesive_energy_eV_per_atom": 2.88, "band_gap_eV": 0.0, "states_at_fermi_level_per_eV_per_atom": 0.44, "unenhanced_sommerfeld_coefficient_mJ_per_K2_per_mol_of_atoms": 1.03, "density_g_per_cm3": 6.95, "volume_Å3_per_atom": 25.55, "magnetic_order": "none", "formation_energy_with_spin_orbit_eV_per_atom": -0.333, "band_gap_with_spin_orbit_eV": 0.0, "states_at_fermi_level_with_spin_orbit_per_eV_per_atom": 0.44, "dimensions_of_bonding": 3, "is_polar": false, "nearest_neighbours_Å": {"Ag–In": 2.73, "Ag–Sn": 2.84, "Sr–Ag": 3.59}, "neighbours": {"Sr": "8 Ag (4 at 3.59 and 4 at 3.67 Å), 6 In (4 at 3.61 and 2 at 3.76 Å) and 2 Sn at 3.76 Å", "Ag1 and Ag2": "4 In at 2.76 Å, 4 Ag at 3.33 Å and 4 Sr at 3.67 Å [distorted cuboctahedron]", "Ag3": "3 In (1 at 2.73 and 2 at 2.84 Å), 2 Sn at 2.84 Å and 4 Sr at 3.59 Å", "In1": "4 Ag at 2.84 Å, 4 Sn at 3.33 Å and 4 Sr at 3.76 Å [distorted cuboctahedron]", "In2": "5 Ag (1 at 2.73 and 4 at 2.76 Å) and 4 Sr at 3.61 Å", "Sn": "4 Ag at 2.84 Å, 4 In at 3.33 Å and 4 Sr at 3.76 Å [distorted cuboctahedron]"}, "lowest_mixture_of_other_formulas": [{"formula": "Ag7In", "space_group": "Fm-3m", "share_of_atoms": 0.343, "formation_energy_eV_per_atom": -0.032, "structure_is_from": "Alexandria"}, {"formula": "SrIn2", "space_group": "P6_3/mmc", "share_of_atoms": 0.3, "formation_energy_eV_per_atom": -0.621, "structure_is_from": "the Materials Project"}, {"formula": "SrAgSn", "space_group": "Imm2", "share_of_atoms": 0.214, "formation_energy_eV_per_atom": -0.578, "structure_is_by_analogy": true}, {"formula": "SrAgIn2Sn", "space_group": "I4mm", "share_of_atoms": 0.143, "formation_energy_eV_per_atom": -0.435, "structure_is_by_analogy": true}], "energy_above_that_mixture_meV_per_atom": 53}, "structure": {"cell": {"a": 4.715, "c": 11.492}, "sites": [["Sr", "2g", 0, 0.5, 0.2452], ["Ag", "1a", 0, 0, 0], ["Ag", "1b", 0.5, 0.5, 0], ["Ag", "2g", 0, 0.5, 0.6384], ["In", "1c", 0.5, 0.5, 0.5], ["In", "2g", 0, 0.5, 0.8755], ["Sn", "1d", 0, 0, 0.5]], "relaxed_in": "r²SCAN", "before_relaxation": {"source": "a calculated one from the Alexandria database", "space_group": "P-4m2", "cell": {"a": 4.7, "c": 11.849}, "sites": [["Sr", "2g", 0, 0.5, 0.2469], ["Ag", "1a", 0, 0, 0], ["Ag", "1b", 0.5, 0.5, 0], ["Ag", "2g", 0, 0.5, 0.6401], ["In", "1c", 0.5, 0.5, 0.5], ["In", "2g", 0, 0.5, 0.8713], ["Sn", "1d", 0, 0, 0.5]]}}, "notes_on_the_results": {"notes": ["No lower state came from starting with parallel spins."]}, "run_times": {"relaxation_and_ground_state": ["The learned potential PET-MAD, first guess at the structure, which DFT may not use (10 atoms): 15 s on 4 vCPUs (AMD EPYC).", "r²SCAN single point, 5 runs (10 atoms): from 15 s (128 k-points, light settings) to 31 s (384 k-points) on 4 vCPUs (AMD EPYC), summing to 1.7 min.", "r²SCAN relaxation (10 atoms, 144 k-points, 4 steps): 12 s on 16 vCPUs (AMD EPYC).", "r²SCAN single point with band energies (10 atoms, 196 k-points, bands at 101 k-points): 16 s on 16 vCPUs (AMD EPYC).", "r²SCAN single point with density of states (10 atoms, 72 k-points, 576-point k-mesh for the density of states): 21 s on 4 vCPUs (AMD EPYC).", "r²SCAN+SOC single point with density of states (10 atoms, 72 k-points, 576-point k-mesh for the density of states): 38 s on 16 vCPUs (AMD EPYC).", "Together these used 27 vCPU-minutes."]}}